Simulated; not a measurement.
{"formula": "Sr2ZnH6", "space_group": "P-3m1", "property": "refractive index and optical absorption", "method": {"name": "r²SCAN by independent particles, moved to HSE06's gap, without excitons, local fields, phonons or spin–orbit coupling", "program": "dft", "known_error": "In our tests on 54 crystals with direct gaps over 1.2 eV, it missed the refractive index measured below the gap by 3% on average, while Abbe numbers were about a quarter too high, and absorption near the edge was often only half the measured."}, "notes": ["The onsets share the error of HSE06's gap. In our tests on 150 semiconductors to which it gave 1 to 4 eV, HSE06 missed the measured gap by 0.3 eV on average, and was up to about 1 eV too narrow in ionic ones.", "The remaining notes are on the crystal's structure and ground state.", "The gap in r²SCAN is typically 20 to 30% too narrow, by our tests."], "values": {"refractive_index_at_long_wavelengths": 2.18, "electronic_permittivity": 4.74, "refractive_index_at_589_nm": 2.28, "refractive_index_at_589_nm_by_polarisation": {"across c": 2.3, "along c": 2.25}, "birefringence_at_long_wavelengths": 0.041, "birefringence_at_589_nm": 0.047, "abbe_number": null, "onset_of_direct_absorption_at_1_per_μm_eV": 3.49, "onset_above_band_gap_eV": 1.44, "onset_of_direct_absorption_at_10_per_μm_eV": 4.19, "direct_absorption_at_589_nm_per_μm": 0, "efficiency_of_an_ideal_solar_cell_0.5_μm_thick_by_direct_absorption_percent": 1.9}, "structure": {"cell": {"a": 5.273, "c": 4.261}, "sites": [["Sr", "2d", "1/3", "2/3", 0.2571], ["Zn", "1a", 0, 0, 0], ["H", "6i", 0.1692, 0.8308, 0.7687]], "relaxed_in": "r²SCAN", "starting_structure": "a calculated one from the Alexandria database"}, "ground_state": {"method": "r²SCAN", "program": "dft", "energy_above_hull_meV_per_atom": 60, "magnetic_order": "none"}, "notes_on_the_results": {"notes": ["Every transition is moved up by 0.61 eV, which makes the least direct gap 2.62 eV, as in HSE06. The band gap in HSE06 is 2.05 eV, and without phonons nothing is absorbed between the two.", "The transition across r²SCAN's least direct gap, at Γ, is forbidden or nearly so: its Kane energy 2|p|²/m is under 0.01 eV. No transition at that point up to 3.0 eV higher has a mean Kane energy of 1 eV.", "Direct absorption that is under 1 per μm, but can still matter in a thick piece, begins at the least direct gap of 2.62 eV.", "Some polarisation reaches 1 per μm at 3.31 eV, and at 3.69 eV all of them do, a spread of 0.39 eV. By axis, it is first reached at 3.31 eV across c and 3.69 eV along c.", "Up to 10 eV, the mean ε₂, smoothed by 0.1 eV, has a peak of 8.5 at 5.5 eV.", "The mean index rises by 0.0861 from 656 to 486 nm, for an Abbe number of 14.9, which doesn't count, since the crystal absorbs at or near those wavelengths.", "Sunlight (AM1.5G) offers 13.5 mA/cm² above the band gap of 2.05 eV, of which a film 500 nm thick on a mirror, with no reflection at its front, absorbs 1.3 by direct transitions. With only the radiative loss of a perfect absorber with that gap, a film's efficiency would be 1.9%. With so indirect a gap a real film also absorbs with a phonon's help, as silicon does, and could be far more efficient."]}, "run_times": {"this_property": ["HSE06 single point with band energies (9 atoms, 150 k-points, bands at 1 k-point): 10 s on 16 vCPUs (Intel Xeon).", "r²SCAN single point with independent-particle optics (9 atoms, 189 k-points, 54 bands, k·p interpolation between the k-points): 26 s on 4 vCPUs (Intel Xeon).", "r²SCAN single point with independent-particle optics (9 atoms, 189 k-points, 1 k-point for the optics, 23 empty bands): 4 s on 4 vCPUs (Intel Xeon).", "Together these used 4.7 vCPU-minutes."]}}